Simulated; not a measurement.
{"formula": "CuPdSe", "space_group": "C2/m", "property": "relaxed structure and formation energy", "method": {"name": "r²SCAN", "program": "dft", "known_error": "On compounds other than oxides and halides in our tests, it missed measured formation enthalpies by 0.06 eV per atom and volumes by 1.6% on average. Its competing phases and elements may have used any of our builds. Put on one zero, their energies agreed within 0.13 meV per atom in nine of ten, but about one magnetic run in fifty ended in another state."}, "notes": ["A learned potential took the relaxation's first steps, and DFT finished it. No distortion of lower symmetry was looked for, except any that an order of spins or orbitals brings, so the crystal may be unstable against one.", "The hull is built from a list of measured and predicted phases of these elements, in the same method. Most of those were relaxed by a learned potential and then loosely by DFT, which in a few left the potential's cell as it was.", "In our tests the cohesive energies of 22 transition metals missed by 0.4 eV per atom on average, and a compound carries its elements' errors in proportion.", "The states at the Fermi level are averaged over about 0.1 eV.", "The formation energy is relative to fcc Cu, fcc Pd (ferromagnetic in r²SCAN, unlike the real metal; the moments lower that metal by about 10 meV per Pd atom) and trigonal Se.", "Our list of phases has no other structure of this formula, so none was compared."], "values": {"formation_energy_eV_per_atom": -0.16, "energy_above_hull_meV_per_atom": 107, "cohesive_energy_eV_per_atom": 3.67, "band_gap_eV": 0.0, "states_at_fermi_level_per_eV_per_atom": 0.5, "unenhanced_sommerfeld_coefficient_mJ_per_K2_per_mol_of_atoms": 1.19, "density_g_per_cm3": 8.32, "volume_Å3_per_atom": 16.55, "magnetic_order": "none", "dimensions_of_bonding": 3, "is_polar": false, "nearest_neighbours_Å": {"Cu–Se": 2.38, "Pd–Se": 2.59}, "neighbours": {"Cu": "4 Se (2 at 2.38 and 2 at 3.30 Å), 2 Cu at 2.53 Å and 4 Pd (2 at 2.64 and 2 at 2.67 Å)", "Pd": "4 Se (1 at 2.59, 2 at 2.65 and 1 at 2.88 Å), 4 Cu (2 at 2.64 and 2 at 2.67 Å) and 2 Pd at 2.95 Å", "Se": "4 Cu (2 at 2.38 and 2 at 3.30 Å) and 4 Pd (1 at 2.59, 2 at 2.65 and 1 at 2.88 Å)"}, "lowest_mixture_of_other_formulas": [{"formula": "PdSe", "space_group": "P4_2/m", "share_of_atoms": 0.518, "formation_energy_eV_per_atom": -0.389, "structure_is_from": "the Materials Project"}, {"formula": "PdCu3", "space_group": "P4/mmm", "share_of_atoms": 0.296, "formation_energy_eV_per_atom": -0.102, "structure_is_from": "the Materials Project"}, {"formula": "Cu3Se2", "space_group": "P-42_1m", "share_of_atoms": 0.185, "formation_energy_eV_per_atom": -0.191, "structure_is_from": "the Materials Project"}], "energy_above_that_mixture_meV_per_atom": 107}, "structure": {"cell": {"a": 7.227, "b": 5.063, "c": 5.671, "beta": 106.81}, "sites": [["Cu", "4e", 0.25, 0.25, 0], ["Pd", "4i", 0.0593, 0, 0.2717], ["Se", "4i", 0.3289, 0, 0.6869]], "relaxed_in": "r²SCAN", "before_relaxation": {"source": "a calculated one from the Alexandria database", "space_group": "C2/m", "cell": {"a": 7.296, "b": 5.15, "c": 5.628, "beta": 106.91}, "sites": [["Cu", "4e", 0.25, 0.25, 0], ["Pd", "4i", 0.0601, 0, 0.2759], ["Se", "4i", 0.3352, 0, 0.6843]]}}, "notes_on_the_results": {"notes": ["Through its 4 Se, Cu shares edges with 6 Cu and 2 Pd, and corners with 12 Pd. Through its 4 Se, Pd shares edges with 2 Cu and 3 Pd, and corners with 12 Cu and 6 Pd (Pd–Se–Pd 106 to 146°).", "No lower state came from starting with parallel or opposed spins."]}, "run_times": {"relaxation_and_ground_state": ["The learned potential PET-MAD, first guess at the structure, which DFT may not use (6 atoms): 12 s on 4 vCPUs (Intel Xeon).", "r²SCAN single point, 9 runs (6 atoms): from 12 s (96 k-points, spin-polarised) to 37 s (968 k-points) on 4 vCPUs (Intel Xeon), summing to 3.1 min.", "r²SCAN single point, 5 runs (12 atoms, spin-polarised, light settings): from 7 s (160 k-points) to 18 s (192 k-points) on 16 vCPUs, summing to 55 s.", "r²SCAN relaxation (6 atoms, 384 k-points, 7 steps): 14 s on 16 vCPUs (Intel Xeon).", "r²SCAN single point with band energies (6 atoms, 500 k-points, bands at 539 k-points): 6 s on 16 vCPUs (AMD EPYC).", "Together these used 33 vCPU-minutes."]}}